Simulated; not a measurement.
{"material": "amorphous Si₆₇La₃₃ oxynitride with 55% N", "family": "silicate glasses and oxynitrides", "design": {"base": "Si", "second": "La", "second_percent": 33, "third": null, "third_percent": 0, "fourth": null, "fourth_percent": 0, "nitrogen": 55}, "nominal_atomic_percent": {"La": 13.53, "N": 32.45, "O": 26.55, "Si": 27.47}, "method": "One cell of this glass, which learned potentials quenched from the melt and DFT then relaxed. One cell's values scatter about the glass's. Springs kept the hot anions from pairing. So fast a quench leaves more disorder than a real glass has, and the composition may really crystallise or unmix. VASP then calculated the cells in r²SCAN+rVV10 at one k-point, without spin. A cell counts as relaxed if no force is over 0.15 eV/Å. A learned potential proposes how the ions follow a strain or a field, and directions in which it slides are pinned. That can leave one cell's modulus a fifth too high. The moduli are Voigt's averages, an upper bound. Neighbours are counted within 1.32 times the cation's usual distance to its three nearest anions, and their means are over the cations. The mean bond length averages each kind of bond's median. The formation energy is from the elements' crystals and molecules, whose runs had their own cutoff and k-meshes, with no correction. The electrons' responses are plain r²SCAN's. The spectrum is of independent electrons on a finer mesh, with the empty bands raised by HSE06's shift. Tauc's line is fitted where α is 30,000 to 200,000 per cm, and no gap is given where it ends well below the cells' lowest transitions. The index is at 633 nm, from ε∞ in a finite field, with that spectrum's dispersion.", "check_against_measurements": {"summary": "Against measurements on dense films and bulk glasses of oxides and oxynitrides, this method's mean error, and its root-mean-square error in a change, were: density 1% low and 5% (45 cases); Young's modulus 18% low and 21% (29 cases); index 1% high and 3% (34 cases); dielectric constant κ 3% low and 37% (76 cases); Tauc gap 13% low and 23% (31 cases, and 1 with no value). Over amorphous materials of all sorts, they were 1% high and 2% for 50 bond lengths, and 1% high and 13% for 53 coordination numbers. No formation energy or thermal conductivity was compared.", "properties": {"density": {"bar": "met", "least_change_taken_as_resolved": "12%"}, "Young's modulus": {"bar": "missed, with an error in a change of 21% (23% among films), against a bar of 11% and 64% for predicting no change", "least_change_taken_as_resolved": "26%"}, "refractive index": {"bar": "missed, with an error in a change of 4.1% among films, against a bar of 3.5% and 19% for predicting no change", "least_change_taken_as_resolved": "7%"}, "dielectric constant κ": {"bar": "missed, with an error in a change of 37% (45% among films), against a bar of 15% and 90% for predicting no change", "least_change_taken_as_resolved": "45%"}, "Tauc gap": {"bar": "missed, with an error in a change of 23%, against a bar of 9% and 39% for predicting no change", "least_change_taken_as_resolved": "26%"}, "mean bond length": {"bar": "missed, with an error in a change of 2.7% among films, against a bar of 2% and 22% for predicting no change", "least_change_taken_as_resolved": "4%"}, "mean coordination number": {"bar": "missed, with an error in a change of 13% (15% among films), against a bar of 10% and 69% for predicting no change", "least_change_taken_as_resolved": "17%"}}}, "atoms_in_the_cell": {"La": 13, "N": 33, "O": 26, "Si": 28}, "density_g_per_cm3": 4.372, "youngs_modulus_gpa": 138.139, "mean_coordination": 4.951, "mean_bond_length_angstrom": 2.093, "formation_energy_ev_per_atom": -2.169, "bulk_modulus_gpa": 118.506, "shear_modulus_gpa": 52.898, "failures": [], "structure_from_the_learned_potential": {"cubic_cell_side_angstrom": 10.969, "positions_angstrom": {"La": [[5.393, 6.829, 5.157], [2.944, 7.411, 8.142], [1.417, 6.406, 4.155], [9.096, 5.256, 3.319], [9.57, 2.673, 0.307], [4.908, 0.269, 7.253], [4.644, 7.588, 1.191], [10.344, 6.686, 8.069], [3.564, 2.097, 4.4], [8.457, 1.11, 5.23], [1.156, 10.12, 10.297], [5.88, 2.525, 10.746], [0.783, 6.1, 0.418]], "N": [[8.845, 8.401, 7.141], [8.703, 4.876, 7.817], [3.775, 5.202, 6.415], [1.097, 0.746, 8.404], [4.916, 4.322, 8.785], [0.798, 2.059, 3.526], [2.645, 0.174, 6.041], [8.465, 9.137, 2.252], [9.406, 1.037, 2.312], [2.724, 0.624, 0.367], [5.666, 8.926, 2.869], [2.009, 3.501, 7.899], [3.481, 2.893, 10.328], [0.379, 8.1, 1.923], [7.624, 10.931, 0.308], [9.245, 6.713, 1.172], [7.771, 4.39, 1.28], [7.081, 6.165, 10.102], [6.779, 9.087, 9.109], [4.81, 7.112, 9.66], [10.438, 10.706, 4.574], [7.026, 0.395, 3.297], [0.371, 4.789, 2.515], [1.625, 4.035, 5.08], [6.47, 6.842, 7.395], [1.829, 9.11, 4.169], [6.758, 6.561, 2.754], [2.908, 9.165, 1.507], [10.39, 7.778, 4.921], [5.289, 4.2, 3.105], [2.904, 3.195, 2.072], [5.08, 4.999, 0.69], [4.559, 10.77, 4.607]], "O": [[0.837, 10.723, 2.155], [8.164, 2.268, 7.092], [7.88, 2.911, 9.621], [6.39, 4.54, 6.243], [10.322, 2.868, 8.686], [9.776, 5.05, 10.358], [4.993, 9.825, 0.132], [1.299, 6.048, 6.785], [0.766, 9.371, 6.711], [5.774, 0.628, 9.427], [2.798, 9.762, 8.359], [4.665, 0.47, 2.124], [9.71, 3.426, 4.621], [0.166, 2.163, 6.323], [4.721, 2.564, 6.554], [8.853, 10.563, 8.769], [9.719, 9.117, 10.876], [7.554, 8.362, 4.642], [2.495, 5.415, 9.73], [10.263, 0.602, 10.612], [0.929, 7.673, 9.494], [7.104, 10.518, 6.743], [3.144, 5.954, 2.376], [0.95, 2.718, 0.776], [8.307, 6.19, 5.559], [3.785, 8.462, 5.875]], "Si": [[8.42, 5.649, 0.152], [10.807, 0.6, 3.145], [3.979, 4.55, 2.078], [3.212, 9.821, 5.089], [1.504, 9.259, 2.451], [0.684, 2.272, 7.886], [0.261, 9.319, 5.106], [9.07, 10.547, 10.369], [7.91, 9.613, 7.82], [5.402, 5.532, 10.002], [2.158, 4.626, 6.577], [7.51, 5.564, 6.926], [8.135, 10.89, 2.121], [8.814, 7.827, 5.565], [7.198, 8.229, 3.006], [4.981, 4.123, 7.009], [6.311, 10.313, 10.26], [3.773, 10.561, 1.067], [6.384, 7.421, 8.983], [3.106, 4.009, 9.191], [8.727, 3.239, 8.225], [1.165, 3.327, 2.373], [0.279, 2.996, 4.929], [1.749, 10.598, 7.346], [5.564, 10.568, 3.284], [2.561, 2.248, 0.541], [6.359, 5.033, 2.041], [9.701, 8.294, 1.398]]}}, "structure_relaxed_by_dft": {"cubic_cell_side_angstrom": 10.964, "positions_angstrom": {"La": [[5.393, 6.744, 5.082], [2.947, 7.395, 8.108], [1.446, 6.415, 4.167], [9.132, 5.294, 3.342], [9.574, 2.682, 0.319], [4.885, 0.236, 7.254], [4.647, 7.575, 1.198], [10.339, 6.71, 8.07], [3.507, 2.037, 4.429], [8.455, 1.114, 5.235], [1.161, 10.104, 10.297], [5.881, 2.535, 10.722], [0.751, 6.111, 0.398]], "N": [[8.843, 8.413, 7.134], [8.72, 4.893, 7.798], [3.765, 5.184, 6.42], [1.081, 0.719, 8.389], [4.896, 4.315, 8.788], [0.793, 2.067, 3.531], [2.63, 0.139, 6.017], [8.452, 9.145, 2.229], [9.407, 1.044, 2.302], [2.755, 0.62, 0.346], [5.65, 8.917, 2.882], [2.0, 3.476, 7.899], [3.488, 2.921, 10.354], [0.368, 8.12, 1.877], [7.63, 0.004, 0.296], [9.251, 6.726, 1.134], [7.793, 4.4, 1.281], [7.067, 6.158, 10.106], [6.776, 9.092, 9.11], [4.8, 7.114, 9.668], [10.432, 10.698, 4.564], [7.018, 0.391, 3.299], [0.393, 4.802, 2.507], [1.617, 4.03, 5.08], [6.452, 6.842, 7.395], [1.805, 9.095, 4.148], [6.775, 6.573, 2.754], [2.909, 9.155, 1.501], [10.368, 7.762, 4.91], [5.343, 4.226, 3.142], [2.925, 3.199, 2.093], [5.083, 5.004, 0.716], [4.564, 10.738, 4.65]], "O": [[0.852, 10.733, 2.151], [8.161, 2.283, 7.086], [7.881, 2.931, 9.618], [6.378, 4.534, 6.262], [10.318, 2.862, 8.683], [9.775, 5.041, 10.344], [5.03, 9.831, 0.176], [1.287, 6.03, 6.8], [0.77, 9.336, 6.696], [5.751, 0.631, 9.421], [2.822, 9.751, 8.326], [4.619, 0.469, 2.184], [9.699, 3.448, 4.627], [0.166, 2.148, 6.315], [4.705, 2.543, 6.56], [8.843, 10.586, 8.748], [9.699, 9.134, 10.842], [7.551, 8.375, 4.635], [2.485, 5.421, 9.714], [10.285, 0.623, 10.594], [0.949, 7.7, 9.484], [7.088, 10.517, 6.733], [3.205, 5.953, 2.482], [0.967, 2.715, 0.788], [8.26, 6.201, 5.543], [3.744, 8.356, 5.793]], "Si": [[8.415, 5.646, 0.144], [10.803, 0.605, 3.142], [4.016, 4.541, 2.126], [3.201, 9.77, 5.069], [1.498, 9.251, 2.433], [0.68, 2.253, 7.884], [0.245, 9.301, 5.091], [9.073, 10.584, 10.347], [7.9, 9.617, 7.815], [5.38, 5.527, 10.007], [2.153, 4.609, 6.58], [7.496, 5.572, 6.932], [8.129, 10.901, 2.116], [8.797, 7.832, 5.563], [7.192, 8.245, 3.004], [4.965, 4.109, 7.021], [6.322, 10.323, 10.258], [3.78, 10.552, 1.082], [6.374, 7.416, 8.984], [3.092, 4.002, 9.194], [8.733, 3.254, 8.22], [1.184, 3.334, 2.383], [0.272, 2.997, 4.93], [1.733, 10.577, 7.329], [5.556, 10.557, 3.311], [2.58, 2.239, 0.557], [6.39, 5.044, 2.044], [9.687, 8.309, 1.367]]}}, "run_times": ["melt and quench on the learned potential PET-MAD-S 1.6 (with VASP's single points, to correct its pressure), 6 runs (100 to 105 atoms): 3,263 to 3,988 s each on 4 vCPUs (Intel Xeon).", "r²SCAN+rVV10 relaxation in VASP, 6 runs (100 to 105 atoms): 501 to 18,382 s each on 16 vCPUs (AMD EPYC, Intel Xeon).", "r²SCAN response to a field in VASP, 3 runs (100 to 105 atoms): 1,662 to 3,136 s each on 16 vCPUs (AMD EPYC, Intel Xeon).", "r²SCAN+rVV10 force constants in VASP, 3 runs (100 to 105 atoms): 561 to 1,096 s each on 16 vCPUs (AMD EPYC).", "r²SCAN+rVV10 elastic constants in VASP, 6 runs (100 to 105 atoms): 930 to 5,457 s each on 16 vCPUs (AMD EPYC, Intel Xeon).", "HSE06 levels in VASP, 4 runs (100 to 105 atoms): 200 to 1,364 s each on 16 vCPUs (AMD EPYC).", "r²SCAN optical spectrum in VASP, 4 runs (100 to 105 atoms): 705 to 2,681 s each on 16 vCPUs (AMD EPYC).", "r²SCAN response to a field in VASP, with no result: 292 s on 16 vCPUs (Intel Xeon)."]}